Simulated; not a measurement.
{"formula": "CuAsSe", "space_group": "P-3m1", "property": "orbital make-up of the electronic states", "method": {"name": "r²SCAN, with Löwdin's projections of the states", "program": "our DFT code", "known_error": "In our tests on 61 crystals, our DFT code and VASP agreed within 0.05 eV on a centre and 1 point on a share nine times in ten, but another choice of orbitals often changes a share by 10 to 60% of itself, and typically moves a centre by 0.1 eV, or by 0.3 for an early metal's d and 0.7 for a metal's p."}, "notes": ["Our DFT code projects the states on free atoms' orbitals, made orthogonal by Löwdin's method, and our own script averages over energy, so counts and shares are approximate.", "A shell's centre is the mean energy of the middle 80% of its filled states, over all its element's atoms, and its marks are the means around their 10% and 90% points. Its count includes its share of the bonds, so a formally empty shell has one too.", "Energies are from the Fermi level, and states are counted down to −12 eV, or −17 for As 4s, As 4p and Se 4p. A shell may have gaps between its marks, so its centre is a mean and needn't be a level. Weight in a distant band can pull a mark far out, and the centre too.", "Densities of states are of both spins, and are converged to about 5%, except beside narrow peaks and in dips. Those at the Fermi level are averaged over about 0.1 eV, so beside a steep edge they take in its tail.", "The rest of the states lies in shells that aren't named, such as most elements' outer s, or in no orbital, as between the atoms. Most metals' empty p shells aren't projected on, so their neighbours' counts and shares take in part of that weight.", "These states are calculated without spin–orbit coupling, which would split Se 4p."], "caution": "The crystal's structure or ground state is in some doubt; see the notes after the results.", "structure": {"cell": {"a": 3.918, "c": 9.691}, "sites": [["Cu", "2d", "1/3", "2/3", 0.1957], ["As", "2d", "1/3", "2/3", 0.4381], ["Se", "2c", 0, 0, 0.1278]], "relaxed_in": "r²SCAN", "starting_structure": "a calculated one from the Alexandria database"}, "values": {"filled_shells": {"Cu 3d": {"electrons_per_atom": 9.7, "centre_eV": -2.87, "lower_mark_eV": -4.4, "upper_mark_eV": -1.6}, "As 4s": {"electrons_per_atom": 1.8, "centre_eV": -11.64, "lower_mark_eV": -14.3, "upper_mark_eV": -5.5}, "As 4p": {"electrons_per_atom": 3.3, "centre_eV": -4.26, "lower_mark_eV": null, "upper_mark_eV": -1.4}, "Se 4p": {"electrons_per_atom": 4.5, "centre_eV": -4.02, "lower_mark_eV": -6.0, "upper_mark_eV": -1.0}}, "states_at_the_fermi_level_per_eV_per_atom": 0.28, "mean_states_per_eV_per_atom_in_ranges_from_the_fermi_level": {"−1.5 to 0 eV": 0.49, "−0.3 to 0 eV": 0.3, "0 to 0.3 eV": 0.29, "0 to 1.5 eV": 0.31}, "shares_at_the_fermi_level_percent": {"As 4p": 36, "Se 4p": 33, "Cu 3d": 18, "As 4s": 7, "the rest": 7}, "states_at_the_fermi_level_per_eV_per_atom_of_its_element": {"Cu 3d": 0.15, "As 4s": 0.056, "As 4p": 0.3, "Se 4p": 0.28}}, "ground_state": {"method": "r²SCAN", "program": "our DFT code", "energy_above_hull_meV_per_atom": 65, "magnetic_order": "none"}, "notes_on_the_results": {"notes": ["Part of As 4p lies far down, among the s bands, which pull its lower mark down to −8.7 eV, so that isn't given as a value.", "Within 1.5 eV of the Fermi level the density of states, per eV and atom and averaged over about 0.1 eV, is highest (0.84) at the lower end of that range. Within 1.5 eV of the Fermi level it is lowest (0.14) at +1.05 eV.", "The remaining notes are on the crystal's structure and ground state.", "The crystal lies 65 meV per atom above another structure of this formula, one from the Materials Project in space group Pnma.", "Another structure of this formula, a measured one (COD 1528199) in space group Pbcn, lies 61 meV per atom below the crystal."]}, "run_times": {"this_property": ["Our DFT code, r²SCAN single point with density of states (6 atoms, 484 k-points, 2,527-point k-mesh for the density of states): 11 s on 16 vCPUs (AMD EPYC)."]}}